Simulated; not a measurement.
{"film": "amorphous In–Ga–Zn oxide (In:Ga:Zn = 1:1:4)", "defect": "one N in place of an O", "series": "N atoms in place of O in amorphous In–Ga–Zn oxide (In:Ga:Zn = 1:1:4), from site to site", "method": "Plane-wave PAW DFT in our DFT code, at the one k-point (¼, ¼, ¼) and at the film's own fixed lattice. r²SCAN found the structures, with the middle of a smooth cutoff at 330 eV in the searches and then at 540 eV. HSE06, DD-PBE0 and HISS are single points at those structures, at 510 eV. DD-PBE0 has 1/ε∞ = 0.272 of exact exchange, by the film's calculated ε∞, and HISS is a double range-separated hybrid. An even number of electrons was relaxed without spin, and then tested for a lower magnetic state in r²SCAN, but not in the hybrids. \"HSE06, relaxed\" is no single point, but has each structure converged again in HSE06. At each charge DFT relaxed starting structures about the site. Where a first round of those gave a form of the wanted sort, with an even number of electrons, a learned potential proposed more. The lowest form of that sort was taken, which needn't be the lowest in the cell. Where hops were searched, it then settled, step by step, into any lower minimum that it reaches with its charge kept, either over less than 0.2 eV or, if that minimum is no hop away, by a way no higher than its lowest hop. The film wasn't annealed about it. At −1 it's the ion N³⁻ at the chosen O's site, or within 2.5 Å of it. At 0 that N has one hole, and at +1 it's bonded to a neighbouring O, wherever the two then lie. A lone N with two holes, or one that is bonded to several O, wasn't searched. A single hole counts as trapped if two atoms have at least 0.45 of its spin in r²SCAN, by Hirshfeld's moments. r²SCAN tends to spread a hole, and to distort the film too little about it. It may find none where a hybrid would, and the hybrids' single points may bind one too weakly. That, or a missed form, would make the correlation energy U too low. A formation energy has the Fermi level at the same method's conduction edge, counts N from ½N₂ and O from ½O₂ at rest, and has Kumagai and Oba's correction for a charge's images. A level (q/q′) is the Fermi level at which those charges' lowest forms tie. Unless they say otherwise, levels are counted from the same method's conduction edge in the perfect cell, with its atoms at rest, so a positive one is in the band. The valence edge is that cell's highest filled level, and a level under it means that the holes would rather be in the band. Two charges' forms may lie at different places, and what is calculated from both then includes the energy of that move. The edges are from a 2×2×2 mesh through Γ. Electrons that spread over more than a quarter of the atoms are the band's, and give no value. Atoms' charges and spins, lengths and harmonic wavenumbers are r²SCAN's, the last with all but the defect's own atoms held. A free energy adds the ideal gases, those atoms' modes and an O₂'s spin states, less the chosen O's three modes for each O of the film that those atoms include or replace, and no other change in the film's vibrations or edges. To see whether the glass itself had relaxed, each of r²SCAN's forms was undone and relaxed, which can miss a gain. A form one hop away wasn't, and may include one. It's the end of a hop that was recorded, and others may end lower. In, Ga and Zn count as bonded to O, F or N within 2.65, 2.35 and 2.5 Å, and to Cl within 0.35 more. Two anions are bonded within 2.1 Å, or 2.3 with Cl. A metal's count of O leaves out an added O₂. Its bond to O is broken or made if it passes that length by 0.15 Å on both sides. Coordinates are in Å from the middle of the defect's anions, or from the O that has most of a lone hole, as are a form's distances to the chosen site and to other forms. The film's change leaves out any atom that is added or taken out, with its bonds.", "film's_making": "The film is modelled by 6 cubic, periodic and stoichiometric cells of 156 atoms, with no surface and no hydrogen of their own. A learned potential cooled each from a melt, at 10 K/ps from 1,900 to 700 K, at no pressure. 2 more of this film's cells were dropped for beginning to crystallise. r²SCAN relaxed the cells to zero pressure, though a cube keeps a shear stress of about 1 GPa, and aged them: it put a vacancy (neutral, and +2) or a proton at each O, or a hydride beside each metal atom, relaxed, undid that and relaxed again, and kept any form that was over 0.04 eV lower with no O–O or metal–metal bond. A wider search can still find lower ones. A sputtered or ALD film isn't made so, and its structure may differ.", "known_errors": "At 30 sites of ten such defects in three compositions, r²SCAN's search was repeated with up to twice the starts and other random shakes. Of their 55 forms, 51 kept their energy within 0.05 eV. The other four differed by 0.3 to 0.5 eV (20 to 35% of r²SCAN's mean gap), two each way, so a search can miss a lower form. In cells four times as large, relaxed again in r²SCAN at the lower cutoff and with no new search, 55 formation energies moved by 0.13 eV, and 39 levels by 0.12 (root mean squares; both about 9% of that gap). Those of charged added O, of two holes and of two trapped electrons moved by up to 0.5. At the same structures, 16 r²SCAN levels differed in VASP by 0.04 eV, and 47 formation energies by 0.08 (root mean squares; 3 and 6% of that gap). From each method's conduction edge, 27 two-electron levels of added O, and of N, F or Cl in an O's place, lay on average 0.60 eV higher in r²SCAN than in the RPA with G₀W₀'s edge, and 0.42 higher in HSE06 (20 and 14% of G₀W₀'s gap). DD-PBE0's and HISS's differed from the RPA's by 2 and 4% of it (root mean squares).", "lab_check": "No energy or level of this defect in an amorphous film was compared with a measurement, so those and their trends with composition are unchecked. In crystals, the enthalpies of making Zn₃N₂, GaN and InN from their metals' oxides and N₂, with O₂ given off, were compared with measured ones, at 298 K and with r²SCAN's harmonic modes. HSE06's were 8% too low (0.39 eV for each N; a root mean square), which misses our bar of 0.2 eV, DD-PBE0's 8%, r²SCAN's 6% and HISS's 3%. HSE06's changes between metals were off by 22% of the measured changes, within our bar of 50%. In crystalline ZnO, the (0/−1) level's depth under the conduction edge was compared with a measured optical threshold. HSE06's was 45% too shallow (0.95 eV), which misses our bar of 0.3 eV, r²SCAN's 72%, DD-PBE0's 30% and HISS's 27%, though a threshold can overstate a level's depth. There HSE06 puts most of the neutral form's hole on N, as is observed. The level's change between oxides is unchecked. HSE06's gap of amorphous InGaZnO₄ is 21% under measured ones, and DD-PBE0's and HISS's are 8 to 9% over.", "cell": {"atoms": "In12 Ga12 Zn48 O84", "side_Å": 12.52, "film's_density_g/cm³": 5.7}, "site": "cell 4, site 130 (InZn2), an O that was chosen at random, apart from its cell's others", "that_O_in_the_perfect_film": {"its_metals_(and_how_many_O_each_has)": "Zn at 1.90 Å (4 O), Zn at 1.91 Å (4 O), In at 2.07 Å (6 O)", "Bader_charge_e": -1.29, "electron's_potential_energy_over_the_mean_at_O_eV": 0.56, "atoms_within_3.5_Å_of_it_xyz": "O 0.00 0.00 0.00; Zn -0.25 1.67 0.88; Zn 0.72 0.37 -1.73; In -0.15 -1.68 1.20; O 2.18 -1.64 1.23; Zn 1.96 0.08 2.32; O 1.30 1.90 2.02; O -0.68 2.04 -2.19; O 0.17 -1.09 -2.87; Ga -0.72 -2.36 -1.90; O -1.73 1.46 2.21; O -0.25 -3.17 -0.28; O 0.29 -0.68 3.13; O -2.22 -1.61 1.67; O 2.31 1.51 -1.83; O -2.43 -1.72 -1.62"}, "cell's_gap_eV": {"r²SCAN": 1.25, "HSE06": 2.41, "DD-PBE0": 3.32, "HISS": 3.31, "HSE06, relaxed": 2.46}, "calculated_static_permittivity_in_the_correction": 12.2, "charges": [{"charge": "+1", "starting_structures": "42, of which 2 shared their charge with a band, or had no bond to hold it", "it_is": "N bonded to an O", "bonds": ["O–N at 1.568 Å"], "its_anions": [{"atom": "O", "its_metals_(and_how_many_O_each_has)": "Zn at 1.96 Å (4 O), Zn at 1.96 Å (4 O), In at 2.55 Å (5 O)", "Bader_charge_e": -0.92}, {"atom": "N", "its_metals_(and_how_many_O_each_has)": "Zn at 1.97 Å (3 O), Zn at 2.01 Å (3 O), In at 2.15 Å (5 O)", "Bader_charge_e": -0.88}], "from_the_chosen_site_Å": 1.41, "film's_change": {"furthest_move": "O by 1.14 Å", "move_over_0.5_Å": "5 O, 1 Ga and 3 Zn", "bonds_broken": "1 Ga–O and 3 Zn–O", "bonds_made": "1 In–O, 1 Ga–O and 3 Zn–O"}, "atoms_within_3.5_Å_xyz": "O 0.69 -0.22 0.31; N -0.69 0.22 -0.31; In -1.53 -1.33 0.92; Zn 0.67 0.61 2.09; Zn -0.33 0.73 -2.18; Zn -1.31 1.99 0.40; Zn 2.35 -0.86 -0.49; O -1.01 -0.19 2.74; O 0.03 2.49 1.72; O -1.60 -2.73 -0.64; O 1.08 2.02 -2.29", "its_own_atoms'_wavenumbers_cm⁻¹": [711, 615, 537, 466, 287, 160], "highest_filled_Kohn–Sham_level,_where_it's_over_the_valence_edge_and_lies_at_the_defect,_from_the_conduction_edge_eV": {"HSE06, relaxed": -2.17}, "formation_energy_eV": {"r²SCAN": 5.51, "HSE06": 5.67, "DD-PBE0": 6.09, "HISS": 6.29, "HSE06, relaxed": 5.68}, "of_which_the_images'_correction_in_r²SCAN_eV": 0.1, "to_add_for_a_free_energy_eV": {"against": "1 bar of N₂ and 0.2 bar of O₂"}}, {"charge": "0", "starting_structures": "8, of which 1 shared their charge with a band, or had no bond to hold it", "its_anions": [{"atom": "N", "its_metals_(and_how_many_O_each_has)": "Zn at 1.91 Å (3 O), Zn at 1.93 Å (3 O), In at 2.13 Å (5 O)", "Bader_charge_e": -1.12, "spin": 0.79}], "atoms_with_at_least_0.1_of_the_hole's_spin": [{"atom": "N", "its_metals_(and_how_many_O_each_has)": "Zn at 1.91 Å (3 O), Zn at 1.93 Å (3 O), In at 2.13 Å (5 O)", "Bader_charge_e": -1.12, "spin": 0.79, "is_the_defect's_own_atom": true}], "from_the_chosen_site_Å": 0.04, "film's_change": {"furthest_move": "O by 0.08 Å"}, "atoms_within_3.5_Å_xyz": "N 0.00 0.00 0.00; Zn -0.30 1.65 0.92; Zn 0.74 0.33 -1.75; In -0.19 -1.74 1.21; O 2.16 -1.66 1.24; O 1.27 1.86 2.04; Zn 1.93 0.04 2.35; O -0.69 2.03 -2.21; O 0.16 -1.13 -2.89; Ga -0.71 -2.39 -1.90; O 0.27 -0.72 3.14; O -1.80 1.46 2.27; O -0.27 -3.23 -0.28; O -2.26 -1.65 1.69; O 2.32 1.46 -1.88; O -2.41 -1.71 -1.61", "formation_energy_eV": {"r²SCAN": 4.35, "HSE06": 4.44, "DD-PBE0": 4.44, "HISS": 4.49, "HSE06, relaxed": 4.43}}, {"charge": "−1", "starting_structures": "34", "it_is": "a nitride ion", "its_anions": [{"atom": "N", "its_metals_(and_how_many_O_each_has)": "Ga at 1.90 Å (3 O), Zn at 1.91 Å (2 O), Zn at 1.95 Å (3 O), In at 2.15 Å (5 O)", "Bader_charge_e": -1.56}], "from_the_chosen_site_Å": 0.11, "film's_change": {"furthest_move": "Ga by 1.28 Å", "move_over_0.5_Å": "1 Ga, 2 Zn and 1 O", "bonds_broken": "1 In–O, 1 Ga–O and 3 Zn–O", "bonds_made": "2 Zn–O"}, "atoms_within_3.5_Å_xyz": "N 0.00 0.00 0.00; Ga -0.83 -1.11 -1.30; Zn 1.17 0.54 -1.41; Zn -0.23 1.75 0.85; In -0.06 -1.67 1.36; O 0.19 -0.72 -2.77; O -0.47 -2.82 -0.42; O 2.28 -1.58 1.37; O 1.35 1.93 2.00; Zn 1.98 0.15 2.41; O -2.62 -0.92 -1.50; O -1.62 1.50 2.29; O -2.18 -1.56 1.79; O -0.55 2.29 -2.22; O 0.35 -0.66 3.28", "its_own_atoms'_wavenumbers_cm⁻¹": [684, 627, 400], "highest_filled_Kohn–Sham_level,_where_it's_over_the_valence_edge_and_lies_at_the_defect,_from_the_conduction_edge_eV": {"HSE06": -2.05, "DD-PBE0": -2.93, "HISS": -2.84, "HSE06, relaxed": -2.04}, "formation_energy_eV": {"r²SCAN": 3.99, "HSE06": 3.71, "DD-PBE0": 3.34, "HISS": 3.45, "HSE06, relaxed": 3.68}, "of_which_the_images'_correction_in_r²SCAN_eV": 0.09, "to_add_for_a_free_energy_eV": {"against": "1 bar of N₂ and 0.2 bar of O₂", "100 °C": -0.04}}], "between_the_charges'_forms_in_r²SCAN_Å": {"+1 and 0": 1.4, "+1 and −1": 1.4, "0 and −1": 0.1}, "levels_from_the_conduction_edge_eV": {"(+1/−1)": {"r²SCAN": -0.76, "HSE06": -0.98, "DD-PBE0": -1.38, "HISS": -1.42, "HSE06, relaxed": -1.0}, "(+1/0)": {"r²SCAN": -1.16, "HSE06": -1.23, "DD-PBE0": -1.65, "HISS": -1.79, "HSE06, relaxed": -1.25}, "(0/−1)": {"r²SCAN": -0.37, "HSE06": -0.73, "DD-PBE0": -1.1, "HISS": -1.04, "HSE06, relaxed": -0.75}}, "those_levels_over_the_valence_edge_eV": {"(+1/−1)": {"r²SCAN": 0.48, "HSE06": 1.43, "DD-PBE0": 1.94, "HISS": 1.9, "HSE06, relaxed": 1.46}, "(+1/0)": {"r²SCAN": 0.09, "HSE06": 1.18, "DD-PBE0": 1.67, "HISS": 1.52, "HSE06, relaxed": 1.21}, "(0/−1)": {"r²SCAN": 0.88, "HSE06": 1.68, "DD-PBE0": 2.22, "HISS": 2.27, "HSE06, relaxed": 1.7}}, "correlation_energy_U,_the_second_electron's_level_less_the_first's_eV": {"r²SCAN": 0.79, "HSE06": 0.5, "DD-PBE0": 0.55, "HISS": 0.75, "HSE06, relaxed": 0.49}, "stablest_of_these_charges_at_the_conduction_edge,_before_any_hop": {"r²SCAN": "−1", "HSE06": "−1", "DD-PBE0": "−1", "HISS": "−1", "HSE06, relaxed": "−1"}, "those_methods_agree_on_it": true, "notes": ["At charge +1, the film doesn't go back once the defect is undone, but in r²SCAN stays 0.22 eV over where it began."], "note_on_the_runs": "A run of rough relaxations has up to four, with the time of all and the steps of the longest.", "run_times": ["rough r²SCAN relaxations of a search, in our DFT code, 45 runs (156 atoms): 69 to 2,345 s each on 4 vCPUs (AMD EPYC, Intel Xeon).", "relaxations with a learned potential, and not DFT, 2 runs (156 atoms): 6 s each on one shared H100.", "r²SCAN relaxation and single point, in our DFT code, 5 runs (156 atoms): 126 to 429 s each on 8 vCPUs (AMD EPYC, Intel Xeon).", "single points in HSE06, DD-PBE0, HISS, with the search for lower states, in our DFT code, 3 runs (156 atoms): 49 to 86 s each on one H100.", "HSE06 relaxation and single point, in our DFT code, 3 runs (156 atoms): 22 to 40 s each on one H100.", "r²SCAN force constants by finite differences, in our DFT code, 3 runs (156 atoms): 205 to 1,091 s each on 8 vCPUs (AMD EPYC, Intel Xeon).", "the molecule N₂ in each method, with its modes, in our DFT code (2 atoms): 216 s on 8 vCPUs (Intel Xeon).", "the molecule O₂ in each method, in our DFT code (2 atoms): 50 s on one H200.", "rough r²SCAN relaxations of a search, in our DFT code (156 atoms): 9 s on one H200.", "r²SCAN relaxation and single point, in our DFT code (156 atoms): 16 s on one H200.", "single points in HSE06, DD-PBE0, HISS, with the search for lower states, in our DFT code (156 atoms): 35 s on one H200.", "HSE06 relaxation and single point, in our DFT code (156 atoms): 25 s on one H200.", "single points in r²SCAN, HSE06, DD-PBE0, HISS, with the search for lower states, in our DFT code (156 atoms): 97 s on one H200.", "single points in HSE06, with the search for lower states, in our DFT code (156 atoms): 31 s on one H200."]}